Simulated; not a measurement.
{"formula": "InAlSe2", "space_group": "C2/c", "property": "infrared spectrum", "method": {"name": "r²SCAN+rVV10, from the harmonic vibrations at Γ and the Born charges, with the response to a field in r²SCAN", "program": "our DFT code", "known_error": "In our tests of r²SCAN on 200 measured infrared and Raman lines of 41 crystals, half of the frequencies were within 1.6% and nine in ten within 7%, soft ones worst, but no intensity was compared with a measurement."}, "notes": ["By symmetry, the optical modes are 5Ag + 7Bg, seen in Raman spectra alone; and 4Au + 5Bu, seen in infrared spectra alone.", "Only a few kinds of bond are examined in naming a mode's motion, so it may also stretch others.", "The lines are at their harmonic, transverse frequencies, and a negative one is imaginary. Stability away from Γ wasn't calculated. Intensities are areas, averaged over directions and for a mole of the formula as it's written. A relative one has the largest as 100, and is null where symmetry forbids the line. Brackets give the direction of the field that is absorbed. Only the main shares of the kinetic energy are given."], "caution": "Some of these results are doubtful; see the notes after them.", "structure": {"cell": {"a": 10.271, "b": 8.304, "c": 6.141, "beta": 126.98}, "sites": [["In", "4e", 0, 0.0572, 0.25], ["Al", "4e", 0, 0.5076, 0.25], ["Se", "8f", 0.1588, 0.3426, 0.6525]], "relaxed_in": "r²SCAN+rVV10", "starting_structure": "a calculated one from the Alexandria database"}, "values": {"infrared_active_lines": 9, "strongest_line_cm-1": 326, "its_intensity_km_per_mol": 490, "total_intensity_km_per_mol": 1316, "highest_polar_longitudinal_frequency_cm-1": 386, "lines": [{"frequency_cm-1": -7, "symmetry": "Bu (⊥ b)", "relative_intensity": 18, "raman_active": false, "kinetic_energy": "In 62%, Se 33%"}, {"frequency_cm-1": 29, "symmetry": "Bg", "relative_intensity": null, "raman_active": true, "kinetic_energy": "In 98%"}, {"frequency_cm-1": 58, "symmetry": "Bu (⊥ b)", "relative_intensity": 16, "raman_active": false, "kinetic_energy": "In 58%, Se 35%"}, {"frequency_cm-1": 62, "symmetry": "Ag", "relative_intensity": null, "raman_active": true, "kinetic_energy": "In 97%"}, {"frequency_cm-1": 64, "symmetry": "Bg", "relative_intensity": null, "raman_active": true, "kinetic_energy": "Se 70%, In 30%"}, {"frequency_cm-1": 71, "symmetry": "Au (∥ b)", "relative_intensity": 19, "raman_active": false, "kinetic_energy": "In 59%, Se 35%"}, {"frequency_cm-1": 97, "symmetry": "Bg", "relative_intensity": null, "raman_active": true, "kinetic_energy": "In 64%, Se 33%"}, {"frequency_cm-1": 107, "symmetry": "Ag", "relative_intensity": null, "raman_active": true, "kinetic_energy": "Se 91%"}, {"frequency_cm-1": 108, "symmetry": "Bg", "relative_intensity": null, "raman_active": true, "kinetic_energy": "Se 76%, Al 16%"}, {"frequency_cm-1": 111, "symmetry": "Ag", "relative_intensity": null, "raman_active": true, "kinetic_energy": "Se 88%"}, {"frequency_cm-1": 114, "symmetry": "Bu (⊥ b)", "relative_intensity": 8, "raman_active": false, "kinetic_energy": "Se 93%"}, {"frequency_cm-1": 116, "symmetry": "Au (∥ b)", "relative_intensity": 6, "raman_active": false, "kinetic_energy": "Se 94%"}, {"frequency_cm-1": 172, "symmetry": "Bg", "relative_intensity": null, "raman_active": true, "kinetic_energy": "Se 90%"}, {"frequency_cm-1": 176, "symmetry": "Au (∥ b)", "relative_intensity": 1, "raman_active": false, "kinetic_energy": "Se 100%"}, {"frequency_cm-1": 212, "symmetry": "Ag", "relative_intensity": null, "raman_active": true, "kinetic_energy": "Se 100%"}, {"frequency_cm-1": 294, "symmetry": "Bg", "relative_intensity": null, "raman_active": true, "kinetic_energy": "Al 80%, Se 20%", "motion": "stretches Al–Se"}, {"frequency_cm-1": 296, "symmetry": "Ag", "relative_intensity": null, "raman_active": true, "kinetic_energy": "Al 81%, Se 19%", "motion": "stretches Al–Se"}, {"frequency_cm-1": 326, "symmetry": "Bu (⊥ b)", "relative_intensity": 100, "raman_active": false, "kinetic_energy": "Al 85%, Se 15%", "motion": "stretches Al–Se"}, {"frequency_cm-1": 361, "symmetry": "Bu (⊥ b)", "relative_intensity": 59, "raman_active": false, "kinetic_energy": "Al 81%, Se 19%", "motion": "stretches Al–Se"}, {"frequency_cm-1": 362, "symmetry": "Au (∥ b)", "relative_intensity": 42, "raman_active": false, "kinetic_energy": "Al 81%, Se 19%", "motion": "stretches Al–Se"}, {"frequency_cm-1": 423, "symmetry": "Bg", "relative_intensity": null, "raman_active": true, "kinetic_energy": "Al 90%", "motion": "stretches Al–Se"}]}, "ground_state": {"method": "r²SCAN+rVV10", "program": "our DFT code", "energy_above_hull_meV_per_atom": 43, "magnetic_order": "none"}, "repeats": [{"of": "the infrared spectrum", "report": ["Where the record gives no value, any figure that this repeat has for it isn't a value either.", "The force constants were calculated again, by displacements in VASP with r²SCAN+rVV10, on the first calculation's structure, with no atom relaxed again. The highest mode lies at 422 cm⁻¹. The lowest lies at 5i, which is within the noise that a first run is allowed too. The line at 326 cm⁻¹ moves to 326. The strengths weren't repeated, so the choice of the strongest line is the first calculation's. In r²SCAN+rVV10 the least direct gap is only 0.73 eV, and under 1 eV VASP's response needs more k-points than we give it time for.", "A value that rests on strengths which weren't repeated (here the strength of the strongest infrared line; the strength per volume of all the infrared lines; the share of the strongest infrared line in the strength of all) isn't checked by this."]}], "notes_on_the_results": {"notes": ["The Born charges, as means over directions and each element's atoms, are 2.58 for In, 2.33 for Al and −2.45 for Se. A line's dipole needn't follow from the mean Born charges, since their principal values run from 1.59 to 3.46 for Al and from −3.31 to −1.92 for Se.", "The lowest vibration at Γ, at 7i cm⁻¹, is too near zero to tell whether the crystal would distort.", "The remaining notes are on the crystal's structure and ground state.", "The crystal lies 43 meV per atom above another structure of this formula, one from OQMD in space group I4/mcm.", "In r²SCAN+rVV10, a gap as narrow as this crystal's is often half the real one, or less."]}, "run_times": {"this_property": ["Our DFT code, r²SCAN+rVV10 finite-difference Γ-point phonons with their ground state, 2 runs (8 atoms): 2.2 min (192 k-points) and 6.6 min (720 k-points) on 16 vCPUs (Intel Xeon).", "Our DFT code, r²SCAN DFPT permittivity and Born charges with their ground state (8 atoms, 192 k-points, further k-points of its own for the field's response): 54 s on 16 vCPUs (AMD EPYC).", "Together these used 2.6 vCPU-hours."]}}